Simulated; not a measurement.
{"formula": "Zr2Pt9Ge", "space_group": "P4/mmm", "property": "optical response and colour of a metal", "method": {"name": "r²SCAN", "program": "dft", "known_error": "In our tests on 21 metals, its reflectance near 633 nm missed the measured one by 4 percentage points in the median, but by 19 to 28 in copper, TiN and AuAl₂, and in an earlier test by 38 in VN."}, "notes": ["The spectrum is that of independent particles, without local fields or spin–orbit coupling. The free electrons' damping isn't calculated, but taken as 0.1 eV. The transitions between bands are smeared by 0.1 eV, and their lifetimes, which would smooth peaks and dips, are left out.", "A reflectance is a flat surface's at normal incidence, and the colour is that of its mirror reflection in daylight. They and ε are means over polarisations. The film is free-standing and has that mean ε, and the sunlight is AM1.5G. The sphere is far smaller than the wavelength, and a value for a range is a mean over photon energy.", "The lowest plasmon is taken as the first energy at which ε₁ rises through zero with an ε₂ under 2, or under 5 if that zero is sharp. The strongest peak of energy loss can lie far higher. Over 8 eV ε₁ often grazes zero, so the plasmon can be many eV wide, and another zero could have counted. Its energy hasn't been tested against measurement."], "values": {"unscreened_plasma_energy_of_free_electrons_eV": 1.72, "least_unscreened_plasma_energy_over_polarisations_eV": 1.43, "polarisation_of_plasmon_and_onset": "across c", "lowest_plasmon_eV": 13.11, "interband_onset_eV": null, "reflectance_percent": {"450 nm": 60, "550 nm": 57, "633 nm": 59, "650 nm": 59}, "permittivity_at_633_nm": {"ε1": 13, "ε2": 33}, "interband_ε2": {"0.5 eV": 15, "0.75 eV": 17, "1 eV": 24, "1.25 eV": 41, "1.5 eV": 35, "2 eV": 33, "3 eV": 25, "5 eV": 10}, "colour_CIELAB": {"L*": 80, "a*": 1, "b*": -2, "C*": 3}, "sunlight_absorbed_by_an_opaque_piece_percent": 42, "daylight_through_a_10_nm_film_percent": 13, "width_of_hyperbolic_range_eV": 0.0, "absorption_of_a_small_sphere_in_water_um2_per_um3": {"400 to 700 nm": 7.8, "700 to 1350 nm": 2.1}, "mean_interband_ε2_from_800_to_2500_nm": 27}, "structure": {"cell": {"a": 3.997, "c": 11.972}, "sites": [["Zr", "2g", 0, 0, 0.3311], ["Pt", "1c", 0.5, 0.5, 0], ["Pt", "2e", 0, 0.5, 0.5], ["Pt", "2h", 0.5, 0.5, 0.3315], ["Pt", "4i", 0, 0.5, 0.1646], ["Ge", "1a", 0, 0, 0]], "relaxed_in": "r²SCAN", "starting_structure": "a calculated one from the Alexandria database"}, "ground_state": {"method": "r²SCAN", "program": "dft", "energy_above_hull_meV_per_atom": 56, "magnetic_order": "none"}, "notes_on_the_results": {"notes": ["The free electrons' plasma energy is 1.72 eV (1.9 across c and 1.4 along c). The plasmon is given for light polarised across c, where the crystal conducts best. That polarisation's ε₁ first rises through zero at 0.25 eV, but with an ε₂ of 34 that is too damped to count as a plasmon. The lowest zero that is sharp, or has little loss, is the plasmon at 13.11 eV.", "Up to 8 eV, the mean ε₂ of the transitions between bands has a local peak of 43 at 1.3 eV. For light polarised across c, the ε₂ of the transitions between bands is already over 1 at 0.3 eV, the lowest energy that is looked at, so no onset is given. A clear window, in which it stays under 1 just above the plasmon, is looked for only where the plasmon lies under 5 eV.", "At 633 nm, depending on the polarisation, it reflects 57% across c and 61% along c, a contrast of 4 points.", "The absorption of a small sphere of it in water has no strong, clear peak between 0.5 and 5 eV, but rises to 53 μm² per μm³ by 5 eV. The sphere's plasmon needs ε₁ near −3.5 and a small ε₂.", "From 3.57 eV to 3.64 eV, ε₁ is negative for one polarisation and positive for another. But to count as hyperbolic it has to be larger in size than ε₂ in both, and no such range is 0.05 eV wide. Within that stretch it comes nearest at 3.60 eV, where ε is −1.4 + 18i across c and 0.20 + 18i along c."]}, "run_times": {"this_property": ["r²SCAN single point with independent-particle optics (12 atoms, 324 k-points, 162-point k-mesh for the optics, 215 bands, k·p interpolation between the k-points): 88 s on 4 vCPUs (Intel Xeon)."]}}